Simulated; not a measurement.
{"material": "amorphous Zn₂₈Sn₂₇Ga₂₄In₂₁ oxide", "family": "amorphous oxide semiconductors", "design": {"base": "In", "second": "Ga", "second_percent": 24, "third": "Sn", "third_percent": 27, "fourth": "Zn", "fourth_percent": 28}, "nominal_atomic_percent": {"Ga": 9.62, "In": 8.42, "O": 59.92, "Sn": 10.82, "Zn": 11.22}, "method": "The learned potential PET-MAD-S 1.6 cooled 6 melts of about 100 atoms (starting temperature 3500 to 4100 K) at 77 to 91 K/ps, with its pressure corrected to DFT's, to 45% of their starting temperature, and then to 300 K in a few ps. r²SCAN+rVV10 then relaxed each glass's atoms and volume at 0 K. Springs kept the hot anions from pairing. So fast a quench leaves more disorder than a real glass has, and the composition may really crystallise or unmix. VASP then calculated the cells in r²SCAN+rVV10 at one k-point, without spin. A cell counts as relaxed if no force is over 0.15 eV/Å. A learned potential proposes how the ions follow a strain or a field, and directions in which it slides are pinned. That can leave one cell's modulus a fifth too high. The moduli are Voigt's averages, an upper bound. Neighbours are counted within 1.32 times the cation's usual distance to its three nearest anions, and their means are over the cations. The mean bond length averages each kind of bond's median. The formation energy is from the elements' crystals and molecules, whose runs had their own cutoff and k-meshes, with no correction. The electrons' responses are plain r²SCAN's. ε∞ is from our DFT code, by perturbation theory on a 3×3×3 mesh, with the cells as VASP had relaxed them. The ions' part of κ is VASP's, with Born charges from a finite field at one k-point. The spectrum is VASP's, of independent electrons on a 3×3×3 mesh, with the empty bands raised by HSE06's shift. Tauc's line is fitted where α is 30,000 to 200,000 per cm, and no gap is given where it ends well below the cells' lowest transitions. The index is at 633 nm, from our DFT code's ε∞, with that spectrum's dispersion.", "check_against_measurements": {"summary": "Against measurements on dense films and bulk glasses of oxides and oxynitrides, this method's mean error, and its root-mean-square error in a change, were: density 1% low and 5% (45 cases); Young's modulus 18% low and 21% (29 cases); index 1% high and 3% (34 cases); dielectric constant κ 3% low and 37% (76 cases); Tauc gap 13% low and 23% (31 cases, and 1 with no value). Over amorphous materials of all sorts, they were 1% high and 2% for 50 bond lengths, and 1% high and 13% for 53 coordination numbers. No formation energy or thermal conductivity was compared. Those cases had ε∞ from VASP's finite field at one k-point, so the index and κ with our DFT code's ε∞ haven't been compared with measurements.", "properties": {"density": {"bar": "met", "least_change_taken_as_resolved": "12%"}, "Young's modulus": {"bar": "missed, with an error in a change of 21% (23% among films), against a bar of 11% and 64% for predicting no change", "least_change_taken_as_resolved": "26%"}, "refractive index": {"bar": "missed, with an error in a change of 4.1% among films, against a bar of 3.5% and 19% for predicting no change", "least_change_taken_as_resolved": "7%"}, "dielectric constant κ": {"bar": "missed, with an error in a change of 37% (45% among films), against a bar of 15% and 90% for predicting no change", "least_change_taken_as_resolved": "57%"}, "mean bond length": {"bar": "missed, with an error in a change of 2.7% among films, against a bar of 2% and 22% for predicting no change", "least_change_taken_as_resolved": "4%"}, "mean coordination number": {"bar": "missed, with an error in a change of 13% (15% among films), against a bar of 10% and 69% for predicting no change", "least_change_taken_as_resolved": "17%"}}}, "density_g_per_cm3": {"mean": 6.084, "standard_error": 0.041, "cells": 6}, "youngs_modulus_gpa": {"mean": 106.742, "standard_error": 2.684, "cells": 6}, "refractive_index": {"mean": 2.085, "standard_error": 0.011, "cells": 4}, "static_dielectric_constant": {"mean": 13.881, "standard_error": 0.845, "cells": 4}, "mean_coordination": {"mean": 5.038, "standard_error": 0.041, "cells": 6}, "mean_bond_length_angstrom": {"mean": 2.032, "standard_error": 0.006, "cells": 6}, "formation_energy_ev_per_atom": {"mean": -1.773, "standard_error": 0.005, "cells": 6}, "reuss_lower_bound_on_youngs_modulus_gpa": 99.837, "neighbours": {"Ga": {"O": {"number": 4.517, "median_distance_angstrom": 1.888}}, "In": {"O": {"number": 5.64, "median_distance_angstrom": 2.157}}, "O": {"Ga": {"number": 0.73, "median_distance_angstrom": 1.888}, "In": {"number": 0.786, "median_distance_angstrom": 2.157}, "Sn": {"number": 1.036, "median_distance_angstrom": 2.06}, "Zn": {"number": 0.816, "median_distance_angstrom": 2.004}}, "Sn": {"O": {"number": 5.723, "median_distance_angstrom": 2.06}}, "Zn": {"O": {"number": 4.373, "median_distance_angstrom": 2.004}}}, "notes_on_the_results": {"remarks": ["HSE06's highest filled and lowest empty levels at Γ, which may be a defect's, lie 2.60, 2.22, 2.51, 2.39 eV apart in the cells. It puts the six levels on each side of the gap 1.19 eV further apart, on average, than r²SCAN does.", "No Tauc gap is given, since the fitted line ends below the cells' lowest transitions.", "The cells' own indices are 2.081, 2.117, 2.071, 2.071, and those cells' mean density is 6.081 g/cm³."]}, "run_times": ["r²SCAN response to a field in our DFT code, 4 runs (100 to 102 atoms): 28 to 35 s each on one H100."]}